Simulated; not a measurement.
{"formula": "FePd9Sb2", "space_group": "P4/mmm", "property": "magnetic ground state among collinear orders", "method": {"name": "r²SCAN", "program": "dft", "known_error": "On metals of V to Ni other than oxides and halides in our tests, it told rightly whether a magnet has a net moment or is an antiferromagnet in 82 of 96, made strong magnets' net moments 14% too large on average, and gave moments to 13 of 22 that have no magnetic order. Its competing phases and elements may have used any of our builds. Put on one zero, their energies agreed within 0.13 meV per atom in nine of ten, but about one magnetic run in fifty ended in another state."}, "notes": ["The moments are spins alone, and a site's is that within a sphere whose radius is about 0.4 of its atom's shortest bond.", "A label such as Pd1 counts that element's sites, in the structure's order.", "The values with spin–orbit coupling rest on a further run, with no atom moved and the spins started along c. All the others leave it out.", "Moments that are too large can reverse the polarisation's sign, as they do in iron.", "r²SCAN puts the magnetic metals Cr, Fe and Co too low in energy beside many of their compounds, so one that has been made can seem unstable, most of all where that element is among its competing phases.", "In our tests r²SCAN made most magnetic metals' net moments too large, a few by over half. A weak moment can be several times too large, and even a large one may not be real."], "caution": "Some of these results are doubtful; see the notes after them.", "structure": {"cell": {"a": 3.977, "c": 11.852}, "sites": [["Fe", "1a", 0, 0, 0], ["Pd", "1c", 0.5, 0.5, 0], ["Pd", "2e", 0, 0.5, 0.5], ["Pd", "2h", 0.5, 0.5, 0.3319], ["Pd", "4i", 0, 0.5, 0.1576], ["Sb", "2g", 0, 0, 0.324]], "relaxed_in": "r²SCAN", "starting_structure": "a calculated one from the Alexandria database"}, "values": {"magnetic_order": "ferromagnetic", "kind_of_order_is_decided_in_this_method": true, "net_moment_μB_per_formula_unit": 4.4, "magnetisation_T": 0.27, "site_moments_μB": {"Fe": 3.63, "Pd1": 0.23, "Pd4": 0.15}, "spin_polarisation_at_fermi_level_percent": -58, "with_spin_orbit": {"sizes_of_spin_moments_μB": {"Fe": 3.63, "Pd": {"from": 0.0, "to": 0.24}}, "net_spin_moment_μB_per_formula_unit": 4.45}, "without_it_on_the_same_k_points": {"sizes_of_spin_moments_μB": {"Fe": 3.63, "Pd": {"from": 0.0, "to": 0.24}}, "net_spin_moment_μB_per_formula_unit": 4.47}, "list_of_orders": [{"order": "parallel spins", "energy_meV_per_magnetic_atom": 0}, {"order": "spins opposed in none of the Fe–Fe pairs at 3.98 Å and all at 11.85 Å", "energy_meV_per_magnetic_atom": 11.9}, {"order": "spins opposed in 1/4 of the Fe–Fe pairs at 3.98 Å and none at 11.85 Å", "energy_meV_per_magnetic_atom": 16.7}, {"order": "spins opposed in half of the Fe–Fe pairs at 3.98 Å and all at 11.85 Å", "energy_meV_per_magnetic_atom": 29}, {"order": "spins opposed in all of the Fe–Fe pairs at 3.98 Å and all at 11.85 Å", "energy_meV_per_magnetic_atom": 39}]}, "ground_state": {"method": "r²SCAN", "program": "dft", "energy_above_hull_meV_per_atom": 38}, "notes_on_the_results": {"notes": ["By their coarse meshes of k-points, the list's energies can be several meV off.", "The polarisation is averaged over about 0.1 eV, and is negative since it favours the minority spin.", "This is the lowest state found from eight collinear starts. The list's distances and energies, per Fe, are from rougher runs with fewer k-points, on the structure relaxed from parallel spins. With the full k-points, and relaxed only where that promised a gain, the best other state lies 8.7 meV per Fe higher. The list leaves out further states, from +34 up."]}}